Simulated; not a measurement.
{"material": "amorphous Ni₆₀Zr₂₉Ti₁₁", "family": "amorphous metals", "design": {"base": "Ni", "second": "Zr", "second_percent": 29, "third": "Ti", "third_percent": 11, "fourth": null, "fourth_percent": 0}, "nominal_atomic_percent": {"Ni": 60.0, "Ti": 11.0, "Zr": 29.0}, "method": "One cell of this glass, which learned potentials quenched from the melt and DFT then relaxed. One cell's values scatter about the glass's. So fast a quench leaves more disorder than a real glass has, and the composition may really crystallise or unmix. VASP then calculated the cells in r²SCAN at one k-point, without spin. A cell counts as relaxed if no force is over 0.15 eV/Å. A learned potential proposes how the ions follow a strain, and directions in which it slides are pinned. That can leave one cell's modulus a fifth too high. The moduli are Voigt's averages, an upper bound. Neighbours are counted within the mean of their solid-angle shells, and their means are over the atoms. The mean bond length averages each kind of bond's median. The formation energy is from the elements' crystals and molecules, whose runs had their own cutoff and k-meshes, with no correction.", "check_against_measurements": {"summary": "Against measurements on amorphous metals, this method's mean error, and its root-mean-square error in a change, were: density 3% high and 9% (31 cases); Young's modulus 9% low and 17% (58 cases, and 2 with no value). Over amorphous materials of all sorts, they were 1% high and 2% for 50 bond lengths, and 1% high and 13% for 53 coordination numbers. No formation energy or thermal conductivity was compared. Magnetisations were compared almost only for alloys rich in Fe, Co and Ni. The spins start parallel, so a dilute alloy can keep a moment here and really be no ferromagnet, as Co₄₅Y₅₅ did, with 0.12 T.", "properties": {"density": {"bar": "missed, with an error in a change of 9%, against a bar of 5.5% and 80% for predicting no change", "least_change_taken_as_resolved": "10%"}, "Young's modulus": {"bar": "missed, with an error in a change of 17% (20% among films), against a bar of 11% and 81% for predicting no change", "least_change_taken_as_resolved": "22%"}}}, "caution": "Some of these results are doubtful; see the notes after them.", "atoms_in_the_cell": {"Ni": 60, "Ti": 11, "Zr": 29}, "density_g_per_cm3": 7.642, "mean_coordination": 11.96, "mean_bond_length_angstrom": 2.724, "formation_energy_ev_per_atom": -0.326, "failures": ["It gave no elastic constants. They came out unstable, which this method's noise can cause."], "structure_from_the_learned_potential": {"cubic_cell_side_angstrom": 11.355, "positions_angstrom": {"Ni": [[6.315, 9.126, 9.491], [5.211, 3.686, 6.112], [5.669, 7.368, 0.024], [6.666, 8.895, 3.639], [5.577, 11.262, 10.756], [2.587, 0.568, 4.714], [11.029, 9.125, 3.285], [6.785, 1.667, 6.451], [10.71, 2.539, 7.897], [8.443, 1.815, 8.485], [3.445, 9.844, 1.431], [0.934, 10.195, 1.606], [8.705, 8.581, 11.207], [2.496, 4.51, 9.938], [1.635, 2.429, 11.064], [1.67, 9.616, 8.851], [4.091, 9.139, 7.796], [4.474, 10.667, 5.856], [4.788, 5.504, 1.664], [3.256, 6.731, 0.011], [6.339, 5.335, 7.988], [0.892, 6.28, 10.917], [0.317, 8.612, 7.212], [11.249, 5.307, 1.547], [9.543, 6.103, 11.11], [7.966, 7.064, 4.485], [1.976, 6.051, 6.191], [5.862, 4.51, 3.538], [6.782, 10.792, 5.317], [9.383, 4.834, 5.469], [4.233, 1.82, 7.428], [4.198, 3.112, 2.224], [8.282, 11.103, 7.08], [9.089, 8.895, 8.051], [5.505, 6.9, 4.373], [9.194, 4.147, 1.122], [2.797, 2.77, 5.861], [7.748, 4.375, 10.353], [10.675, 9.834, 10.17], [2.229, 9.755, 3.593], [7.233, 2.685, 4.294], [8.778, 8.663, 2.533], [0.708, 5.016, 8.179], [5.241, 0.709, 1.807], [1.703, 2.797, 3.641], [0.742, 10.087, 5.454], [4.555, 6.338, 6.602], [1.43, 8.587, 11.065], [0.728, 7.727, 4.846], [1.14, 5.354, 3.729], [3.401, 0.137, 9.156], [10.575, 3.705, 3.545], [10.697, 1.234, 10.066], [8.315, 4.542, 3.322], [8.998, 2.014, 2.594], [6.625, 2.051, 10.423], [0.759, 1.3, 6.114], [8.442, 6.755, 6.915], [4.954, 7.104, 8.953], [7.484, 0.644, 0.898]], "Ti": [[6.956, 5.183, 5.582], [3.554, 4.472, 7.702], [8.867, 2.245, 11.051], [6.202, 3.013, 8.354], [7.569, 0.23, 3.356], [10.67, 7.934, 0.902], [2.462, 10.973, 6.997], [10.83, 6.569, 6.616], [4.758, 10.351, 3.506], [10.737, 7.532, 9.351], [4.625, 7.773, 2.336]], "Zr": [[7.476, 6.425, 1.693], [7.649, 6.972, 9.494], [3.936, 9.199, 10.42], [2.669, 0.917, 2.164], [8.985, 4.436, 7.979], [11.323, 0.401, 3.808], [6.402, 8.384, 6.555], [1.385, 11.258, 10.794], [9.317, 9.25, 5.316], [3.552, 4.995, 4.374], [11.057, 4.119, 10.294], [1.787, 7.545, 2.225], [2.341, 7.065, 8.636], [10.789, 11.108, 7.77], [0.501, 3.868, 5.836], [4.877, 1.786, 4.458], [2.333, 4.454, 1.266], [11.277, 2.35, 1.488], [10.209, 6.455, 3.523], [9.205, 1.973, 5.674], [6.597, 9.596, 1.065], [9.788, 10.839, 1.187], [8.247, 10.861, 9.785], [5.727, 11.283, 8.08], [5.104, 5.007, 10.48], [1.764, 2.261, 8.461], [3.23, 8.264, 5.41], [6.665, 3.106, 1.581], [4.133, 2.066, 10.77]]}}, "structure_relaxed_by_dft": {"cubic_cell_side_angstrom": 11.33, "positions_angstrom": {"Ni": [[6.358, 9.096, 9.484], [5.216, 3.724, 6.095], [5.649, 7.351, 0.013], [6.658, 8.948, 3.648], [5.567, 11.209, 10.755], [2.628, 0.588, 4.738], [11.046, 9.072, 3.31], [6.786, 1.747, 6.467], [10.67, 2.516, 7.896], [8.358, 1.795, 8.481], [3.454, 9.859, 1.391], [0.936, 10.218, 1.623], [8.713, 8.525, 11.072], [2.498, 4.51, 9.922], [1.601, 2.451, 11.04], [1.654, 9.576, 8.722], [4.126, 9.101, 7.75], [4.547, 10.669, 5.832], [4.689, 5.575, 1.684], [3.246, 6.743, 11.28], [6.327, 5.292, 7.953], [0.879, 6.262, 10.903], [0.011, 8.612, 7.344], [11.198, 5.28, 1.561], [9.486, 6.062, 11.155], [7.979, 7.131, 4.522], [2.018, 5.968, 6.193], [5.883, 4.567, 3.474], [6.835, 10.864, 5.343], [9.362, 4.819, 5.412], [4.224, 1.743, 7.286], [4.204, 3.106, 2.175], [8.247, 11.068, 7.131], [8.916, 8.873, 8.18], [5.514, 6.944, 4.321], [9.154, 4.085, 1.083], [2.813, 2.825, 5.821], [7.73, 4.303, 10.298], [10.678, 9.712, 10.036], [2.278, 9.779, 3.584], [7.25, 2.756, 4.306], [8.744, 8.656, 2.548], [0.686, 4.982, 8.167], [5.23, 0.73, 1.756], [1.727, 2.825, 3.597], [0.748, 10.03, 5.539], [4.56, 6.323, 6.556], [1.432, 8.578, 11.033], [0.737, 7.745, 4.968], [1.137, 5.396, 3.769], [3.394, 0.149, 9.103], [10.6, 3.72, 3.509], [10.713, 1.229, 10.062], [8.366, 4.531, 3.28], [9.0, 1.985, 2.614], [6.584, 2.024, 10.418], [0.775, 1.32, 6.086], [8.477, 6.745, 6.914], [4.881, 7.036, 8.953], [7.508, 0.646, 0.927]], "Ti": [[6.915, 5.249, 5.535], [3.544, 4.507, 7.697], [8.854, 2.207, 11.003], [6.069, 2.999, 8.375], [7.568, 0.203, 3.356], [10.68, 7.902, 0.876], [2.526, 10.92, 6.958], [10.851, 6.48, 6.56], [4.757, 10.37, 3.492], [10.594, 7.33, 9.337], [4.608, 7.846, 2.295]], "Zr": [[7.437, 6.425, 1.739], [7.558, 6.848, 9.494], [3.933, 9.191, 10.352], [2.678, 0.929, 2.17], [8.907, 4.362, 7.896], [0.034, 0.347, 3.816], [6.382, 8.345, 6.593], [1.371, 11.22, 10.735], [9.295, 9.241, 5.346], [3.574, 5.014, 4.336], [10.998, 4.113, 10.273], [1.795, 7.527, 2.239], [2.272, 7.068, 8.599], [10.745, 11.165, 7.738], [0.487, 3.831, 5.812], [4.909, 1.828, 4.388], [2.284, 4.455, 1.284], [11.23, 2.287, 1.482], [10.205, 6.502, 3.502], [9.192, 1.885, 5.625], [6.643, 9.568, 1.047], [9.798, 10.753, 1.209], [8.259, 10.872, 9.819], [5.743, 11.262, 8.116], [5.092, 4.929, 10.545], [1.767, 2.258, 8.415], [3.266, 8.223, 5.349], [6.669, 3.09, 1.605], [4.069, 2.05, 10.756]]}}, "notes_on_the_results": {"known_limit": "This method's moduli of metallic glasses are probably too high for r²SCAN, because DFT's stresses are taken along the ions' moves that a learned potential proposes. "}, "run_times": ["melt and quench on the learned potential PET-MAD-S 1.6 (with VASP's single points, to correct its pressure), 6 runs (100 atoms): 5,688 to 7,501 s each on 4 vCPUs (AMD EPYC, Intel Xeon).", "r²SCAN relaxation in VASP, 6 runs (100 atoms): 1,015 to 2,534 s each on 16 vCPUs (AMD EPYC, Intel Xeon).", "r²SCAN elastic constants in VASP, 5 runs (100 atoms): 1,954 to 2,855 s each on 16 vCPUs (AMD EPYC, Intel Xeon).", "r²SCAN elastic constants in VASP, with no result: 2,999 s on 16 vCPUs (AMD EPYC)."]}